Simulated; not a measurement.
{"reaction": "GeI2 → GeI + I", "what": "Loss of I from germanium diiodide as a radical, in the gas", "about": "Each species is calculated as one uncharged molecule in vacuum, in its lowest form found, whatever its form in a real solid, liquid or vapour. Molecules are chosen to fill series, and some have never been made.", "series": ["Loss of I from MI2 as a radical, in the gas", "Loss of X from GeX2 as a radical, in the gas", "Loss of I from GeIₙ as a radical, in the gas"], "method": {"program": "The DFT code, in Gaussian basis sets, with all electrons and scalar relativity (X2C).", "structures": "Shapes, conformers and spins were searched with the learned potential OrbMol-v2. The lowest few of each spin were then relaxed in PBE0-D3(BJ), which also gave the harmonic vibrations. That used x2c-TZVPPall on C and H, and the energies' basis on other atoms.", "energies": "Single points on those structures, each with a search for lower electronic states, in x2c-TZVPPall (quadruple zeta from K on) with added diffuse functions, and with no counterpoise correction. Open shells are unrestricted, and so is a singlet where that lowers it. Each species has the spin that is lowest in ωB97M-V, which is the main method. ωB97M(2) is a double hybrid.", "CCSD(T)": "On restricted Hartree–Fock orbitals, in x2c-TZVPPall, plus MP2's change on going to x2c-QZVPPall with added diffuse functions. Hf to Hg instead have cc-pwCVTZ-PP and cc-pwCVQZ-PP, with core potentials. The valence is correlated, with any shells just under it, and the rest is frozen. It isn't extrapolated to a complete basis.", "thermal_terms": "An ideal gas at 1 bar, of rigid rotors with PBE0-D3(BJ)'s unscaled harmonic vibrations. The entropy of modes under about 100 cm⁻¹ is damped by Grimme's formula. Only one conformer counts, so entropies and free energies of floppy molecules are rough. All the methods share these terms, and the spin–orbit shift.", "charges_and_bond_orders": "Intrinsic charges and spin populations come from the DFT code's own form of intrinsic atomic orbitals, and bond orders are Wiberg–Mayer indices in similar orbitals.", "spin_orbit_coupling": "Its shift is that of self-consistent two-component PBE0, in a triple-zeta basis with spin–orbit core potentials on heavy atoms. A light degenerate radical has its first-order lowering instead, and a free F, Cl or Br atom has its hydride's shift plus that lowering (an atom's from the DFT code's built-in PBE atom)."}, "check_against_measurements": "On 36 measured main-group bond enthalpies (nearly all to H, halogens or alkyls, and none of them to Ga or In), ωB97M-V is off by a mean of 10 kJ/mol (3.1%), and passes the marks that were set beforehand. Its changes between like molecules are 18% off, and 40 of the 40 clear ones have the right sign. The other methods' mean errors are PBE0-D3(BJ) 4.7% on 39, r²SCAN-D4 5.4% on 39, ωB97M(2) 3.3%, CCSD(T) 3.3% on 38. Cases that the two ωB97M functionals were probably fitted to don't count for those.", "check_of_the_search": "Of 139 random reactions that were searched again, with 2.5 times the effort and other random starts, 0 of 263 species and 2 of 32 saddles came out over 4 kJ/mol lower. The largest fall in a barrier was 41 kJ/mol (13%). The reaction enthalpies moved by a mean of 0.1 kJ/mol (0.04%). That leaves out 1 whose repeat hadn't ended.", "doubts": ["GeI has a degenerate ground state, whose spin–orbit lowering (about 9 kJ/mol to first order) is treated only roughly, and may be missed in part or wholly. Every method shares that error."], "products_less_reactants": {"enthalpy_at_298_K_kJ_per_mol": {"ωB97M-V": 240.2, "PBE0-D3(BJ)": 260.2, "r²SCAN-D4": 259.2, "ωB97M(2)": 255.9, "CCSD(T)": 251.8}, "agreement": "The 5 values agree on its sign. They span 20 kJ/mol, or 8% of ωB97M-V's.", "its_parts_kJ_per_mol": {"ωB97M-V electronic energy": 282.1, "spin–orbit shift": -41.6, "PBE0-D3(BJ) zero-point energy": -1.8, "heating to 298 K": 1.5}, "PBE0-D3(BJ)_entropy_at_298_K_J_per_mol_K": 113, "ωB97M-V_Gibbs_energy_at_1_bar_kJ_per_mol": {"298 K": 206, "500 K": 183, "700 K": 159}, "D3(BJ)_dispersion's_part_of_PBE0's_value_kJ_per_mol": 7.6}, "the_broken_bond_in_PBE0-D3(BJ)": {"ligand": "I", "distances_Å": {"Ge–I": 2.554}, "bond_order": 1.19, "relaxed_force_constant_N_per_m": 145, "ligand's_intrinsic_charge_e": -0.14, "ligand's_Bader_charge_e": -0.39, "electronic_energy_to_part_the_unrelaxed_fragments_kJ_per_mol": 302, "their_relaxation_afterwards_kJ_per_mol": {"the rest": 0, "the ligand": 0}}, "ceilings_on_the_rate": {"method": "A rough ceiling, as no path was searched: the equilibrium constant, times the rate at which the two products would rejoin if every collision of hard spheres 5 Å across did so, and at most kT/h. A barrier to rejoining, a change of spin or the need to line up makes the real rate lower, perhaps by powers of ten. It's the forward rate alone, in the high-pressure limit, so a small molecule at a reactor's pressure can be far slower, and a surface far faster. The rates aren't checked against measurements, and an error of 10 kJ/mol changes one 8-fold at 300 °C. The methods share their entropies, whose error can be tenfold too, and isn't in the spread.", "200 °C": {"log10_of_the_rate_per_s": {"ωB97M-V": -10.9, "PBE0-D3(BJ)": -13.1, "r²SCAN-D4": -13.0, "ωB97M(2)": -12.6, "CCSD(T)": -12.2}, "spread_across_methods_in_powers_of_ten": 2.2, "in_ωB97M-V": {"set_by": "the products' parting", "ΔH_kJ_per_mol": 241, "log10_of_the_prefactor_of_exp(−ΔH/RT)_per_s": 15.7}}, "300 °C": {"log10_of_the_rate_per_s": {"ωB97M-V": -6.3, "PBE0-D3(BJ)": -8.1, "r²SCAN-D4": -8.0, "ωB97M(2)": -7.7, "CCSD(T)": -7.3}, "spread_across_methods_in_powers_of_ten": 1.8, "in_ωB97M-V": {"set_by": "the products' parting", "ΔH_kJ_per_mol": 241, "log10_of_the_prefactor_of_exp(−ΔH/RT)_per_s": 15.7}}, "400 °C": {"log10_of_the_rate_per_s": {"ωB97M-V": -3.0, "PBE0-D3(BJ)": -4.6, "r²SCAN-D4": -4.5, "ωB97M(2)": -4.2, "CCSD(T)": -3.9}, "spread_across_methods_in_powers_of_ten": 1.6, "in_ωB97M-V": {"set_by": "the products' parting", "ΔH_kJ_per_mol": 241, "log10_of_the_prefactor_of_exp(−ΔH/RT)_per_s": 15.7}}}, "species": [{"species": "GeI2", "name": "germanium diiodide", "formula": "GeI2", "spin": "singlet", "spins_tried": ["singlet", "triplet"], "starts_relaxed": {"by the learned potential": 14, "by DFT, until clearly higher": 6}, "in_PBE0-D3(BJ)": {"bonds_to_the_centre": [{"ligand": "I", "count": 2, "distances_Å": {"Ge–I": 2.554}, "bond_order": 1.19, "relaxed_force_constant_N_per_m": 145, "ligand's_intrinsic_charge_e": -0.14}], "angles_degrees": {"I–Ge–I": [102]}, "centre's_charge_e": {"intrinsic": 0.28, "Bader": 0.77}, "dipole_moment_D": 1.55, "highest_filled_level_eV": -7.33, "orbital_gap_eV": 4.0, "zero_point_energy_kJ_per_mol": 3.2, "entropy_at_298_K_J_per_mol_K": 332, "strongest_harmonic_infrared_bands_[cm⁻¹,km/mol]": [[232, 80]], "atoms_Å": "Ge 0.000 0.000 0.000; I -2.335 -0.935 0.442; I 1.006 -1.765 -1.548"}}, {"species": "GeI", "name": "germanium monoiodide", "formula": "GeI", "spin": "doublet", "⟨S²⟩_in_ωB97M-V": 0.753, "spins_tried": ["doublet", "quartet"], "starts_relaxed": {"by the learned potential": 18, "by DFT, until clearly higher": 2}, "in_PBE0-D3(BJ)": {"bonds_to_the_centre": [{"ligand": "I", "count": 1, "distances_Å": {"Ge–I": 2.525}, "bond_order": 1.34, "relaxed_force_constant_N_per_m": 161, "ligand's_intrinsic_charge_e": -0.11}], "centre's_charge_e": {"intrinsic": 0.11, "Bader": 0.4}, "centre's_intrinsic_spin_population": 0.96, "dipole_moment_D": 1.37, "highest_filled_level_eV": -5.2, "orbital_gap_eV": 1.95, "zero_point_energy_kJ_per_mol": 1.5, "entropy_at_298_K_J_per_mol_K": 265, "strongest_harmonic_infrared_bands_[cm⁻¹,km/mol]": [[243, 27]], "atoms_Å": "Ge 0.000 0.000 0.000; I 1.874 -0.425 -1.638"}}, {"species": "I", "name": "iodine atom", "formula": "I", "smiles": "[I]", "spin": "doublet", "⟨S²⟩_in_ωB97M-V": 0.753}], "run_times": ["search over shapes, conformers and spins, with the learned potential OrbMol-v2, 2 runs (2 to 3 atoms): 13 to 19 s each on 4 vCPUs (AMD EPYC).", "PBE0-D3(BJ) relaxations and vibrations, in the DFT code, 3 runs (1 to 3 atoms): 6 to 540 s each on 4 vCPUs (AMD EPYC).", "single points in four functionals, with PBE0's charges and bond orders, in the DFT code, 3 runs (1 to 3 atoms): 7 to 121 s each on 4 vCPUs (AMD EPYC).", "PBE0 single points without and with spin–orbit coupling, in the DFT code, 3 runs (1 to 3 atoms): 4 to 19 s each on 4 vCPUs (AMD EPYC).", "CCSD(T) in a triple-zeta basis, and MP2 in a quadruple-zeta one, in the DFT code (3 atoms): 15 s on 8 vCPUs (AMD EPYC).", "CCSD(T) in a triple-zeta basis, and MP2 in a quadruple-zeta one, in the DFT code, 2 runs (1 to 2 atoms): 5 to 29 s each on 4 vCPUs (AMD EPYC).", "PBE0-D3(BJ) single points of the two unrelaxed fragments, in the DFT code (2 atoms): 10 s on 4 vCPUs (AMD EPYC)."]}